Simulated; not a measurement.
{"formula": "Mg3CuAu12", "space_group": "P4/mmm", "property": "electric field gradients and quadrupole couplings", "method": {"name": "r²SCAN", "program": "dft", "known_error": "These runs use's own PAW data, which differ from the ground state's."}, "notes": ["The gradients are for atoms at rest. Vzz is the tensor's principal value of largest size. A coupling is the size of eQVzz/h, for the isotope's tabulated quadrupole moment Q (Stone, IAEA, INDC(NDS)-0833, 2021). A site's number counts its element's sites in the structure's order.", "Spin–orbit coupling is left out, which can move the gradients at and beside Au. In our tests it moved some heavy elements' by next to nothing, and Bi's in Bi₂Se₃ by over half."], "caution": "Some of these results are doubtful; see the notes after them.", "structure": {"cell": {"a": 4.101, "c": 16.163}, "sites": [["Mg", "1a", 0, 0, 0], ["Mg", "2g", 0, 0, 0.2542], ["Cu", "1b", 0, 0, 0.5], ["Au", "1c", 0.5, 0.5, 0], ["Au", "1d", 0.5, 0.5, 0.5], ["Au", "2h", 0.5, 0.5, 0.2533], ["Au", "4i", 0, 0.5, 0.1268], ["Au", "4i", 0, 0.5, 0.3794]], "relaxed_in": "r²SCAN", "starting_structure": "a calculated one from the Alexandria database"}, "values": {"sites": {"Mg1": {"Vzz_1e21_V_per_m2": 0.01}, "Mg2": {"Vzz_1e21_V_per_m2": -0.01}, "Cu": {"Vzz_1e21_V_per_m2": 0.24, "asymmetry": 0.0, "isotope": "63Cu", "quadrupole_coupling_size_MHz": 1.26, "highest_NQR_line_MHz": 0.629}, "Au1": {"Vzz_1e21_V_per_m2": -8.66, "asymmetry": 0.0, "Vzz_axis": "along c", "isotope": "197Au", "quadrupole_coupling_size_MHz": 115, "highest_NQR_line_MHz": 57.3}, "Au2": {"Vzz_1e21_V_per_m2": -3.67, "asymmetry": 0.0, "Vzz_axis": "along c", "isotope": "197Au", "quadrupole_coupling_size_MHz": 48.5, "highest_NQR_line_MHz": 24.2}, "Au3": {"Vzz_1e21_V_per_m2": -8.97, "asymmetry": 0.0, "Vzz_axis": "along c", "isotope": "197Au", "quadrupole_coupling_size_MHz": 119, "highest_NQR_line_MHz": 59.3}, "Au4": {"Vzz_1e21_V_per_m2": -8.58, "asymmetry": 0.04, "Vzz_axis": "at right angles to c", "isotope": "197Au", "quadrupole_coupling_size_MHz": 114, "highest_NQR_line_MHz": 56.8}, "Au5": {"Vzz_1e21_V_per_m2": -7.68, "asymmetry": 0.0, "Vzz_axis": "at right angles to c", "isotope": "197Au", "quadrupole_coupling_size_MHz": 102, "highest_NQR_line_MHz": 50.8}}}, "ground_state": {"method": "r²SCAN", "program": "dft", "energy_above_hull_meV_per_atom": 20, "magnetic_order": "none"}, "notes_on_the_results": {"notes": ["At Au2, a coarser mesh of k-points changes the gradient by 6%.", "At Au4, a coarser mesh of k-points changes the gradient by 8%.", "At Au5, a coarser mesh of k-points changes the gradient by 15%.", "By Löwdin's projections in the DFT code, Au1's d orbitals hold 9.79 electrons, and dxy + dx²−y² − (dxz + dyz)/2 − dz² is +0.02, with z along the axis of Vzz; Au3's d orbitals hold 9.78 electrons, and dxy + dx²−y² − (dxz + dyz)/2 − dz² is +0.02, with z along the axis of Vzz; Au4's d orbitals hold 9.79 electrons, and dxy + dx²−y² − (dxz + dyz)/2 − dz² is +0.02, with z along the axis of Vzz. These counts move charge from anions to cations, so they compare only between sites with like neighbours, and to about 0.03 electron. A positive imbalance makes Vzz more positive, but uneven p orbitals, which aren't counted, often outweigh it.", "The gradient at Au1, Au2, Au3, Au4 and Au5 is less sure than the known error says. Those of linear gold(I) were 11 to 38% too small, and those of square-planar gold(III) up to 1.9 mm/s off, most of all where the measured one is near zero.", "At Mg1, Mg2 and Cu, a coarser mesh of k-points may change the gradient by up to a quarter, or by 0.04 × 10²¹ V/m² where it is small.", "At Mg1 the asymmetry comes out as 0.00, and 25Mg's coupling and highest NQR line as 0.033 and 0.01 MHz. Only Vzz is given as a value, and it shows only that the gradient is near zero, since in a metal so small a one may be mostly the k-mesh's noise.", "At Mg2 the asymmetry comes out as 0.00, and 25Mg's coupling and highest NQR line as 0.059 and 0.018 MHz. Only Vzz is given as a value, and it shows only that the gradient is near zero, since in a metal so small a one may be mostly the k-mesh's noise."]}, "run_times": {"this_property": ["r²SCAN single point with electric field gradients (16 atoms, 676 k-points): 2.1 min on 4 vCPUs (Intel Xeon).", "r²SCAN single point with electric field gradients on a coarser k-mesh as a check (16 atoms, 324 k-points): 70 s on 4 vCPUs (Intel Xeon).", "r²SCAN single point (16 atoms, 768 k-points): 50 s on 16 vCPUs (Intel Xeon).", "Together these used 26 vCPU-minutes."]}}